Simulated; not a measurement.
{"formula": "KV10S16", "space_group": "P2/c", "property": "band gap", "method": {"name": "HSE06, without phonons or spin–orbit coupling", "program": "dft", "known_error": "In our tests HSE06 gave no result for about one crystal in 500."}, "notes": ["The remaining notes are on the crystal's structure and ground state.", "A measured crystal that otherwise matches it is reported with a distortion to a lower symmetry, which the calculated one lacks.", "Without a U, r²SCAN can turn an insulating sulfide or selenide with moments into a metal, as r²SCAN did GaV₄S₈ in our tests, though most such metals had no gap in HSE06 either.", "r²SCAN can give a metal moments that are too large, or that the real one lacks, and can choose the wrong order.", "r²SCAN's large moments on V made several metals' volumes over 5% too large in our tests."], "caution": "The crystal's structure or ground state is in some doubt; see the notes after the results.", "structure": {"cell": {"a": 8.574, "b": 6.951, "c": 17.563, "beta": 104.21}, "sites": [["K", "2e", 0, 0.1251, 0.25], ["V", "2f", 0.5, 0.3761, 0.25], ["V", "2f", 0.5, 0.8739, 0.25], ["V", "4g", 0.1469, 0.1251, 0.037], ["V", "4g", 0.147, 0.3751, 0.5379], ["V", "4g", 0.4844, 0.1251, 0.4012], ["V", "4g", 0.4837, 0.3751, 0.9008], ["S", "4g", 0.0105, 0.1249, 0.5879], ["S", "4g", 0.0099, 0.3748, 0.0874], ["S", "4g", 0.3212, 0.1251, 0.8359], ["S", "4g", 0.321, 0.3751, 0.3358], ["S", "4g", 0.3339, 0.125, 0.1757], ["S", "4g", 0.3338, 0.375, 0.6757], ["S", "4g", 0.3422, 0.1253, 0.511], ["S", "4g", 0.3421, 0.3753, 0.011]], "relaxed_in": "r²SCAN", "starting_structure": "a measured one from the Crystallography Open Database"}, "values": {"band_gap_eV": null}, "ground_state": {"method": "r²SCAN", "program": "dft", "energy_above_hull_meV_per_atom": 6, "band_gap_eV": 0.0, "magnetic_order": "antiferromagnetic", "kind_of_order_is_decided_in_this_method": false}, "notes_on_the_results": {"notes": ["HSE06 gave no result. It could not be settled whether the bands cross in HSE06.", "The remaining notes are on the crystal's structure and ground state.", "Its volume ends 8% larger than in the measured structure from which it began, which is beyond the usual error.", "The crystal's relaxation began in space group P2 with 54 atoms in the primitive cell, and ended within 0.03 Å of the higher symmetry of space group P2/c.", "The magnetic order is undecided, since the lowest states are too close to rank with confidence.", "Against the structure on which the magnetic orders were first compared, the lowest one's relaxation strains the crystal by up to 1.7% and shifts atoms by up to 0.07 Å."]}, "run_times": {"this_property": ["HSE06 single point with band energies, 2 runs (108 atoms, 3 k-points, bands at 3 k-points, spin-polarised): 5.5 to 15 min each on 32 vCPUs (Intel Xeon).", "PBEsol+U single point, 4 runs (108 atoms, 3 k-points, spin-polarised): 2.1 to 11 min each on 16 vCPUs (AMD EPYC), summing to 18 min.", "PBEsol+U single point, 2 runs (108 atoms, 3 k-points, spin-polarised): 20 to 23 min each on 32 vCPUs.", "PBEsol+U search for the lowest filling of the orbitals (108 atoms, 3 k-points, spin-polarised, light settings): 34 min on 16 vCPUs (AMD EPYC).", "PBEsol+U single point, with its SCF unconverged, 3 runs (108 atoms, 3 k-points, spin-polarised): 12 to 23 min each on 16 vCPUs (AMD EPYC), summing to 48 min.", "Together these used 61 vCPU-hours."]}}